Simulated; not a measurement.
{"formula": "WNi4", "space_group": "I4/m", "property": "core-level shift in X-ray photoemission", "of": {"line": "Ni 2p", "reference": "NiAl, in space group 221"}, "method": {"name": "r²SCAN without spin–orbit coupling, with a core electron lifted to the Fermi level on one atom in a supercell of 40 atoms, and the valence electrons relaxed (ΔSCF). Our own script subtracts the reference crystal's result", "program": "VASP 6.6.1", "known_error": "In our tests on 43 lines of metals it missed the measured shifts by 0.3 eV on average, and Pd's and Pt's in intermetallics were about 0.6 too high."}, "notes": ["A positive shift is a higher binding energy than the reference's. The initial-state part is from the level's depth in the ground state, and the screening part is positive where the hole is screened less well than in the reference. Satellites, vibrations and surfaces are left out.", "The level's depth is from the crystal's own cell, and the screening part from two runs of the supercell with the same settings, with the hole and without. There the hole's atom is a species of its own, and the others may have softer PAW files.", "The reference was calculated at its measured structure."], "structure": {"cell": {"a": 5.685, "c": 3.514}, "sites": [["W", "2a", 0, 0, 0], ["Ni", "8h", 0.1989, 0.4006, 0]], "relaxed_in": "r²SCAN", "starting_structure": "a measured one from the Crystallography Open Database"}, "values": {"binding_energy_from_the_fermi_level_eV": 852.39, "binding_energy_shift_eV": -0.41, "initial_state_part_eV": -0.09, "screening_part_eV": -0.31, "counted_from": "the Fermi level", "reference_counted_from": "the Fermi level"}, "ground_state": {"method": "r²SCAN", "program": "our DFT code", "energy_above_hull_meV_per_atom": 0, "magnetic_order": "none"}, "run_times": {"this_property": ["VASP, r²SCAN ground state with its core levels, 2 runs: 33 s (2 atoms, 8,788 k-points) and 95 s (5 atoms, 1,440 k-points) on 16 vCPUs.", "VASP, r²SCAN ΔSCF core-level binding energy from a ground state and a core-hole run, 2 runs (4×4×4 k-mesh): 3.7 min (32 atoms) and 28 min (40 atoms) on 16 vCPUs (AMD EPYC).", "Together these used 9.1 vCPU-hours.", "Its runs, timed or not, include those on its reference."]}}